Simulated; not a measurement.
{"material": "Pa-3 PdSb₂(100) on P6₃/mmc PtSn(10-11)", "family": "joints between two conductors", "design": {"substrate": "PtSn", "film": "PdSb2", "fit": 1}, "method": "One abrupt interface between two stoichiometric slabs in vacuum, at 0 K, with the film strained to the substrate. Indices are on the axes of each space group's standard setting. Each crystal was relaxed beforehand in r²SCAN+rVV10 in VASP. The learned potential PET-MAD ranked its faces and endings, and with D3 chose the arrangement, and but for magnetic metals and some other magnets set the film's thinning and inner displacements and each slab's far face, which DFT holds as they are. r²SCAN+rVV10 in our DFT code (PAW, 480 eV, dipole correction) relaxed up to 6 Å on each side of the interface, and the same atoms of each slab alone, for up to three pairs of endings. The values are those of the pair with the highest work of separation less the cost of its two cuts, which is the potential's less what the bare slabs gain in DFT.", "check_against_measurements": {"summary": "The works were compared with published values for 30 pairs. The 6 pairs of solid elements, whose values rest on estimated surface energies, were 0.27 J/m² off (root mean square), but the 24 of a metal on a carbide, nitride or boride, mostly measured as liquid drops and then raised by 28% (the median by which the solid metals' calculated surface energies exceed their liquids' measured surface tensions), were 1.3 J/m² too high on average, and their differences hardly beat predicting none (1.15 against 1.26 J/m²). The work functions of 41 faces, nearly all of elements, were 0.31 eV off, and 0.11 eV too low on average. Works between other compounds, and the distance, are unchecked. About a fifth of the library was added after this comparison: most of its magnets, ordered alloys and semimetals, every crystal of over 24 atoms, and those with Pr, Nd or a noble gas.", "properties": {"work of separation": {"bar": "missed, with an error in a change of 1.18 J/m², against a bar of 0.45 and 1.44 for predicting no change", "least_change_taken_as_resolved": "1.45 J/m²"}, "contact potential": {"bar": "missed, with an error in a change of 0.41 eV, against a bar of 0.30 and 0.82 for predicting no change", "least_change_taken_as_resolved": "0.45 eV"}}}, "warnings": ["Nothing tests how far the two crystals would react in time, or whether this interface could be grown. Other faces, endings or oxygen contents can give very different values."], "substrate": {"formula": "PtSn", "space_group": "P6_3/mmc", "lattice_lengths_A": [4.128, 4.128, 5.466], "face": "(10-11)", "cells_in_the_ending": 1, "outer_planes_before_relaxing": "Pt, PtSn at 1.4 Å, Sn at 1.7 Å, Pt at 3.0 Å", "on_the_relaxed_bare_face": "each element's outermost atom lies at a depth of 0.0 Å for Pt and 0.8 Å for Sn", "bare_work_function_eV": 4.91}, "film": {"formula": "PdSb2", "space_group": "Pa-3", "lattice_lengths_A": [6.495, 6.495, 6.495], "face": "(100)", "cells_in_the_ending": 1, "outer_planes_before_relaxing": "Sb₂, Pd₂ at 0.8 Å, Sb₂ at 1.6 Å", "on_the_relaxed_bare_face": "each element's outermost atom lies at a depth of 0.0 Å for Sb and 1.0 Å for Pd", "note": "The lattice lengths are the unstrained crystal's, and the bare levels the strained film's.", "bare_work_function_eV": 4.67}, "fit": "2 cells of PdSb₂(100) on 3 of PtSn(10-11), with [01-1] along [1-10-1], in 80.9 Å² and 96 atoms; the film is strained by +0.6% and −4.7% in the plane and +2.1% along its normal", "values": {"work_of_separation_J_per_m2": 1.85, "shortest_distance_across_A": 2.71, "contact_potential_eV": -0.24}, "standard_errors": {}, "definitions": {"work_of_separation_J_per_m2": "The energy to part the interface into two relaxed slabs, with the film still strained.", "shortest_distance_across_A": "The shortest distance between an atom of the substrate and one of the film.", "contact_potential_eV": "The film's work function less the substrate's, on the bare faces that join."}, "search": ["the learned potential PET-MAD, with D3's dispersion, relaxed 32 placings of 2 pairs of endings, and has a work of separation of 2.02 J/m² for this one", "PtSn ends, before relaxing and in one cell of its face, in Pt, PtSn at 1.4 Å, Sn at 1.7 Å, Pt at 3.0 Å", "PdSb₂ ends, before relaxing and in one cell of its face, in Sb₂, Pd₂ at 0.8 Å, Sb₂ at 1.6 Å"], "other_endings": ["in the same DFT with PtSn ending in PtSn, Sn at 0.5 Å, Pt at 1.7 Å, PtSn at 3.1 Å, which ranks 0.43 J/m² behind: contact potential +0.11 eV and work of separation 1.42 J/m², with a bare work function of 4.56 eV for PtSn and Sb–Pt nearest across (its joined cell's furthest atom, of Sb, moved 0.35 Å)"], "bonding": "shortest distance across 2.71 Å (Sb–Pt, the film's atom first); contacts within 1.17 times their covalent radii and 0.7 Å of both atoms' shortest: Sb–Pt 9.9 per nm² at 2.71–2.92 Å, Pd–Pt 4.9 per nm² at 2.76–3.01 Å, Sb–Sn 3.7 per nm² at 2.82–3.24 Å", "structure": {"cell_A": [[-6.192, -6.532, 0.0], [6.192, -6.532, 0.0], [0.0, 0.0, 38.4]], "symbols": "Sn Pt Sn Pt Sn Pt Sn Pt Sn Pt Sn Pt Sn Pt Sn Pt Sn Pt Sn Pt Sn Pt Sn Pt Sn Pt Sn Pt Sn Pt Sn Pt Sn Pt Sn Pt Sn Pt Sn Pt Sn Pt Sn Pt Sn Pt Sn Pt Sb Sb Pd Pd Sb Sb Sb Sb Pd Pd Sb Sb Sb Sb Pd Pd Sb Sb Sb Sb Pd Pd Sb Sb Sb Sb Pd Pd Sb Sb Sb Sb Pd Pd Sb Sb Sb Sb Pd Pd Sb Sb Sb Sb Pd Pd Sb Sb", "substrate_atoms": 48, "positions_from_the_learned_potential_A": [[0.0, -5.2, 7.48], [-2.06, -3.42, 7.79], [0.0, -1.78, 7.92], [-2.07, -5.9, 9.11], [-2.06, -3.42, 10.43], [0.0, -1.6, 10.7], [0.0, -6.34, 10.9], [0.0, -3.91, 12.16], [0.01, -1.45, 13.38], [0.01, -6.21, 13.66], [-2.06, -4.47, 13.9], [4.13, -8.54, 15.03], [0.05, -6.02, 16.48], [-2.16, -4.25, 16.63], [0.0, -2.53, 16.64], [-2.09, -6.54, 18.09], [4.13, -5.2, 7.48], [2.07, -3.42, 7.79], [-2.06, -8.31, 7.92], [2.06, -5.9, 9.11], [2.07, -3.42, 10.43], [-2.06, -8.13, 10.7], [4.13, -6.34, 10.9], [-2.06, -10.44, 12.16], [-2.05, -7.99, 13.4], [4.14, -6.2, 13.64], [2.07, -4.46, 13.91], [-4.12, -8.53, 15.07], [4.2, -6.12, 16.39], [2.21, -4.27, 16.64], [-2.07, -8.83, 16.82], [2.17, -6.62, 18.17], [-4.12, -5.2, 7.48], [0.01, -9.96, 7.79], [2.07, -8.31, 7.92], [-0.0, -12.43, 9.11], [0.0, -9.95, 10.43], [2.07, -8.13, 10.7], [-4.13, -6.34, 10.9], [2.06, -10.44, 12.16], [2.06, -7.99, 13.39], [-4.14, -6.2, 13.65], [0.0, -10.96, 13.98], [0.01, -8.49, 15.12], [-4.22, -6.1, 16.43], [-0.02, -10.73, 16.77], [2.09, -8.87, 16.79], [-0.05, -0.21, 18.08], [2.9, -7.37, 30.92], [-0.2, -12.57, 30.92], [-2.44, -5.11, 29.83], [0.65, -1.77, 29.83], [-1.77, -2.61, 29.24], [1.33, -10.8, 29.25], [1.57, -7.48, 27.54], [4.67, -5.93, 27.55], [0.82, -5.06, 26.69], [3.92, -8.35, 26.69], [0.09, -2.65, 25.81], [-3.0, -4.23, 25.82], [3.16, -7.46, 24.26], [0.08, -12.45, 24.27], [-2.28, -5.07, 23.37], [0.81, -1.81, 23.4], [-1.57, -2.61, 22.52], [1.55, -10.74, 22.56], [1.45, -7.53, 20.72], [4.67, -5.86, 20.81], [0.77, -5.06, 20.21], [3.86, -8.23, 20.1], [0.01, -2.59, 19.49], [-3.01, -4.15, 19.23], [-3.29, -7.37, 30.92], [-0.2, -6.04, 30.92], [3.75, -5.11, 29.83], [0.65, -8.3, 29.83], [-1.77, -9.15, 29.24], [1.33, -4.27, 29.25], [-4.62, -7.48, 27.54], [-1.53, -5.93, 27.55], [0.82, -11.59, 26.69], [-2.28, -8.35, 26.69], [0.09, -9.18, 25.81], [3.19, -4.23, 25.82], [-3.01, -7.49, 24.26], [0.07, -5.93, 24.28], [3.93, -5.07, 23.36], [0.82, -8.32, 23.36], [-1.54, -9.19, 22.53], [1.55, -4.24, 22.58], [-4.53, -7.46, 21.01], [-1.55, -5.96, 20.9], [0.89, -11.65, 20.19], [-2.26, -8.38, 20.12], [-0.04, -9.46, 19.21], [2.98, -4.17, 19.24]], "relaxed_positions_A": [[0.0, -5.2, 7.48], [-2.06, -3.42, 7.79], [0.0, -1.78, 7.92], [-2.07, -5.9, 9.11], [-2.06, -3.42, 10.43], [0.0, -1.6, 10.7], [0.0, -6.34, 10.9], [0.0, -3.91, 12.16], [0.01, -1.45, 13.36], [0.01, -6.19, 13.66], [-2.06, -4.47, 13.89], [4.13, -8.53, 15.01], [0.04, -6.0, 16.48], [-2.19, -4.25, 16.6], [-0.0, -2.57, 16.61], [-2.08, -6.55, 18.08], [4.13, -5.2, 7.48], [2.07, -3.42, 7.79], [-2.06, -8.31, 7.92], [2.06, -5.9, 9.11], [2.07, -3.42, 10.43], [-2.06, -8.13, 10.7], [4.13, -6.34, 10.9], [-2.06, -10.44, 12.16], [-2.06, -7.99, 13.39], [4.13, -6.19, 13.64], [2.07, -4.44, 13.91], [-4.13, -8.52, 15.06], [4.19, -6.12, 16.38], [2.24, -4.27, 16.65], [-2.07, -8.83, 16.79], [2.18, -6.63, 18.17], [-4.12, -5.2, 7.48], [0.01, -9.96, 7.79], [2.07, -8.31, 7.92], [-0.0, -12.43, 9.11], [0.0, -9.95, 10.43], [2.07, -8.13, 10.7], [-4.13, -6.34, 10.9], [2.06, -10.44, 12.16], [2.05, -7.99, 13.39], [-4.14, -6.19, 13.65], [-0.0, -10.94, 13.98], [0.0, -8.48, 15.11], [-4.22, -6.11, 16.43], [-0.04, -10.74, 16.77], [2.07, -8.86, 16.77], [-0.08, -0.24, 18.05], [2.88, -7.39, 30.9], [-0.21, -12.59, 30.9], [-2.46, -5.13, 29.81], [0.63, -1.79, 29.81], [-1.79, -2.64, 29.22], [1.31, -10.82, 29.23], [1.55, -7.5, 27.52], [4.65, -5.96, 27.53], [0.81, -5.08, 26.67], [3.9, -8.37, 26.67], [0.07, -2.67, 25.79], [-3.02, -4.25, 25.8], [3.19, -7.49, 24.25], [0.1, -12.46, 24.25], [-2.27, -5.08, 23.35], [0.84, -1.82, 23.39], [-1.55, -2.61, 22.5], [1.56, -10.77, 22.54], [1.45, -7.57, 20.74], [4.64, -5.86, 20.85], [0.76, -5.12, 20.2], [3.86, -8.23, 20.08], [-0.02, -2.66, 19.43], [-3.03, -4.16, 19.2], [-3.31, -7.39, 30.9], [-0.21, -6.06, 30.9], [3.73, -5.13, 29.81], [0.63, -8.32, 29.81], [-1.79, -9.17, 29.22], [1.31, -4.29, 29.23], [-4.64, -7.5, 27.52], [-1.54, -5.96, 27.53], [0.81, -11.61, 26.67], [-2.29, -8.37, 26.67], [0.07, -9.2, 25.79], [3.17, -4.25, 25.8], [-2.99, -7.51, 24.26], [0.09, -5.94, 24.27], [3.94, -5.08, 23.35], [0.84, -8.34, 23.36], [-1.51, -9.18, 22.53], [1.56, -4.26, 22.57], [-4.57, -7.54, 20.97], [-1.57, -5.96, 20.89], [0.87, -11.71, 20.17], [-2.25, -8.39, 20.12], [-0.04, -9.51, 19.22], [2.95, -4.15, 19.26]], "largest_force_eV_per_A": 0.055}, "run_times": ["structure search with the learned potential PET-MAD and D3 (96 atoms): 276 s on 16 vCPUs (AMD EPYC).", "r²SCAN+rVV10 relaxation of a slab in our DFT code, 5 runs (48 to 96 atoms): 57 to 557 s each on 16 vCPUs (Intel Xeon).", "r²SCAN+rVV10 single point of a slab in our DFT code, 5 runs (48 to 96 atoms): 57 to 421 s each on 16 vCPUs (Intel Xeon)."]}